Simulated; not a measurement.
{"formula": "LaAs2", "space_group": "Cc", "property": "a calculation that gave no result", "of": {"calculation": "a core-hole calculation", "settings": {"element": "La", "functional": "hse06"}}, "method": {"name": "a core-hole calculation in HSE06, for the crystal as relaxed in r²SCAN", "program": "dft"}, "structure": {"cell": {"a": 12.981, "b": 14.556, "c": 9.155, "beta": 134.81}, "sites": [["La", "4a", 0, 0.0405, 0], ["La", "4a", 0.1048, 0.4584, 0.304], ["La", "4a", 0.1833, 0.2218, 0.6023], ["La", "4a", 0.3898, 0.1973, 0.2067], ["As", "4a", 0.0803, 0.1286, 0.7864], ["As", "4a", 0.2029, 0.3772, 0.0967], ["As", "4a", 0.2926, 0.1274, 0.4276], ["As", "4a", 0.3136, 0.0256, 0.6752], ["As", "4a", 0.3201, 0.3735, 0.9687], ["As", "4a", 0.3947, 0.3725, 0.6937], ["As", "4a", 0.479, 0.1188, 0.9879], ["As", "4a", 0.4858, 0.2477, 0.6289]], "relaxed_in": "r²SCAN", "starting_structure": "a measured one from the Crystallography Open Database"}, "ground_state": {"method": "r²SCAN", "program": "dft", "energy_above_hull_meV_per_atom": 0, "magnetic_order": "none"}, "notes_on_the_results": {"notes": ["The supercell needed more memory than a run is given here.", "The remaining notes are on the crystal's structure and ground state.", "At its size, the gap in r²SCAN is typically 20 to 40% too narrow, by our tests, and can be under half the real one."]}, "run_times": {"this_calculation": ["HSE06 single point (24 atoms, 16 k-points): 74 s on 16 vCPUs (AMD EPYC).", "r²SCAN DFPT permittivity and Born charges with their ground state (24 atoms, 60 k-points, 60-point k-mesh for the density and further k-points of its own for the field's response): 2.9 min on 16 vCPUs (AMD EPYC).", "pydefect, image-charge correction: 2 s on 4 vCPUs (Intel Xeon).", "HSE06 ΔSCF core-level binding energy from a ground state and a spin-polarised core-hole run, out of memory (48 atoms, 8 k-points): 10 s on 32 vCPUs (AMD EPYC).", "Together these used 71 vCPU-minutes."]}}